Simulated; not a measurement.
{"formula": "BaNiIrP2", "space_group": "I-4m2", "property": "optical response and colour of a metal", "method": {"name": "r²SCAN", "program": "dft", "known_error": "In our tests on 21 metals, its reflectance near 633 nm missed the measured one by 4 percentage points in the median, but by 19 to 28 in copper, TiN and AuAl₂, and in an earlier test by 38 in VN."}, "notes": ["The spectrum is that of independent particles, without local fields or spin–orbit coupling. The free electrons' damping isn't calculated, but taken as 0.1 eV. The transitions between bands are smeared by 0.1 eV, and their lifetimes, which would smooth peaks and dips, are left out.", "A reflectance is a flat surface's at normal incidence, and the colour is that of its mirror reflection in daylight. They and ε are means over polarisations. The film is free-standing and has that mean ε, and the sunlight is AM1.5G. The sphere is far smaller than the wavelength, and a value for a range is a mean over photon energy. The dip is the lowest clear local minimum from 390 to 750 nm, and its place is only rough.", "The lowest plasmon is taken as the first energy at which ε₁ rises through zero with an ε₂ under 2, or under 5 if that zero is sharp. The strongest peak of energy loss can lie far higher. Over 8 eV ε₁ often grazes zero, so the plasmon can be many eV wide, and another zero could have counted. Its energy hasn't been tested against measurement."], "structure": {"cell": {"a": 3.927, "c": 12.517}, "sites": [["Ba", "2a", 0, 0, 0], ["Ni", "2c", 0, 0.5, 0.25], ["Ir", "2d", 0, 0.5, 0.75], ["P", "4e", 0, 0, 0.3462]], "relaxed_in": "r²SCAN", "starting_structure": "a calculated one from the Open Quantum Materials Database"}, "values": {"unscreened_plasma_energy_of_free_electrons_eV": 4.46, "least_unscreened_plasma_energy_over_polarisations_eV": 3.08, "polarisation_of_plasmon_and_onset": "across c", "lowest_plasmon_eV": 13.49, "interband_onset_eV": null, "reflectance_percent": {"450 nm": 32, "550 nm": 29, "633 nm": 39, "650 nm": 42}, "permittivity_at_633_nm": {"ε1": -0.96, "ε2": 6.4}, "dip_in_reflectance": {"wavelength_nm": 560, "reflectance_percent": 28}, "interband_ε2": {"0.5 eV": 40, "0.75 eV": 29, "1 eV": 19, "1.25 eV": 12, "1.5 eV": 10, "2 eV": 5.8, "3 eV": 9.1, "5 eV": 6.2}, "plasmonic_quality_−ε1/ε2_at_633_nm": 0.15, "colour_CIELAB": {"L*": 62, "a*": 7, "b*": -2, "C*": 7}, "sunlight_absorbed_by_an_opaque_piece_percent": 49, "daylight_through_a_10_nm_film_percent": 53, "width_of_hyperbolic_range_eV": 0.0, "absorption_of_a_small_sphere_in_water_um2_per_um3": {"400 to 700 nm": 21, "700 to 1350 nm": 11}, "mean_interband_ε2_from_800_to_2500_nm": 20}, "ground_state": {"method": "r²SCAN", "program": "dft", "energy_above_hull_meV_per_atom": 51, "magnetic_order": "none"}, "notes_on_the_results": {"notes": ["The free electrons' plasma energy is 4.46 eV (5.0 across c and 3.1 along c). The plasmon is given for light polarised across c, where the crystal conducts best. That polarisation's ε₁ first rises through zero at 2.00 eV, but with an ε₂ of 6.7 that is too damped to count as a plasmon. The lowest zero that is sharp, or has little loss, is the plasmon at 13.49 eV.", "Up to 8 eV, the mean ε₂ of the transitions between bands has a local peak of 9.1 at 3.0 eV. For light polarised across c, the ε₂ of the transitions between bands is already over 1 at 0.3 eV, the lowest energy that is looked at, so no onset is given. A clear window, in which it stays under 1 just above the plasmon, is looked for only where the plasmon lies under 5 eV.", "Between 0.5 and 5 eV, a small sphere of it in water absorbs with its most prominent peak at 1.97 eV, where its cross-section for each volume is 29 μm² per μm³ and ε is −1.4 + 5.2i for the polarisation that absorbs most. By 5 eV that cross-section has risen further, to 54. The sphere's plasmon needs ε₁ near −3.5 and a small ε₂.", "From 3.64 eV to 4.83 eV, ε₁ is negative for one polarisation and positive for another, and that is the widest of several such stretches. But to count as hyperbolic it has to be larger in size than ε₂ in both, and no such range is 0.05 eV wide. Within that stretch it comes nearest at 4.52 eV, where ε is −0.95 + 6.3i across c and 6.9 + 7.3i along c."]}, "run_times": {"this_property": ["r²SCAN single point with independent-particle optics (5 atoms, 800 k-points, 400-point k-mesh for the optics, 73 bands, k·p interpolation between the k-points): 56 s on 4 vCPUs (AMD EPYC)."]}}